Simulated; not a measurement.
{"step": "cyclo[CH(SiH3)CHCHCHCH]* → cyclo[CH(SiH2)CHCHCHCH]* + H*", "face": "C54-TiSi₂(111)", "about": "Part of a network of reactions for the thermal atomic layer deposition of TiSi2 on itself. The slab was cut from the crystal at rev-vdW-DF2's lattice (a = 4.805, b = 8.267, c = 8.541 Å), and is 6.9 Å thick, with its lowest 42% of atoms held and Si outermost. In rev-vdW-DF2 it had the lowest surface energy of 26 endings of 9 low-index faces that aren't polar, each in its smallest cell, at chemical potentials midway between those of the film's equilibria with its two neighbouring solids. In rev-vdW-DF2's tests of this slab with Cl, CO and an adatom, a finer k-mesh than the energies' moved an energy of adsorption by up to 0.01 eV (1.1%), a wider cell (where the site was the same) by 0.006 eV (0.5%), and more held layers by 0.04 eV (3.5%), where the percentages are of those energies' mean size. The film is taken to be this form of the crystal, though it may grow in another, or be amorphous.", "method": "Plane-wave PAW DFT in our DFT code. rev-vdW-DF2 made the structures and vibrations, from starts that learned potentials proposed, and r²SCAN+rVV10, optB88-vdW and RPBE are single points on those structures. optB88-vdW is close kin to rev-vdW-DF2, so their agreement shows little, and RPBE has no dispersion, so it binds large fragments too weakly. A star marks what is adsorbed. Each fragment is alone in its cell on a clean face, where a film that grows is crowded and rough. Energies are electronic, with no zero-point energy unless they say so. The slab is Ti24Si48, with its lowest 30 atoms held, in a cell of 1.36 nm² by 25 Å, with a dipole correction. Its k-mesh is 2×2 shifted for structures and 3×3 for energies, which are extrapolated from a Gaussian smearing of 0.2 eV. Each energy had a search for lower electronic states. rev-vdW-DF2's also tested for a magnet, and the other methods have spin only where it found one. Wavenumbers are with the slab held still, so by the reduced mass the stretch of a bond to one of its atoms is too low, by up to about half where that atom is much the lighter. Reactants and products are each at their lowest found, and apart, from runs that aren't among those timed here. For a metal complex that any cycle doses, a whole silane, H2, O2, O3 and N2O, that is only among the forms in which it lands from the gas. Free molecules and solids were relaxed in rev-vdW-DF2 too, in cells and meshes of their own, and each method has one cutoff for them and the slab. Atoms count as bonded within 1.22 times the sum of their covalent radii plus 0.1 Å, and hollows of different stacking aren't told apart.", "search": "The learned potential PET-MAD began 18 scans and 40 guesses with the bonds half made, and refined the lowest, which it also tried at 24 other places. Another learned potential climbed from 32 copies of the lowest tops. DFT tried 3 of the lowest paths, and a lower one may exist. Moves between sites and conformers are taken to be faster than the step. One calculator jumped between all these structures, which is the likely cause of any warning on its trajectory's energy.", "known_errors": ["Against 15 barriers of small molecules on Ru, Rh, Ir and NiAl, derived from measurements (three are those of functionals that match molecular beams, one of them RPBE), the mean absolute error was 0.41 eV (46% of the mean size) in rev-vdW-DF2, 0.50 (55%) in r²SCAN+rVV10, 0.35 (39%) in optB88-vdW and 0.16 (18%) in RPBE. On average rev-vdW-DF2 put the 7 from the gas 0.56 eV (77%) too low, the 5 splittings on the surface 0.29 eV (31%) too low and the 3 recombinations 0.28 eV (22%) too high. In rev-vdW-DF2, 29 differences between them of over 0.2 eV (0.87 on average) were 58% off, and 86% had the right sign. So rev-vdW-DF2 missed our pass mark (0.2 eV and 25%, with differences under 50% off and 85% right in sign). RPBE met it. Trends between faces are barely tested. No measured case had a halogen, a precursor or a large ligand, or was on Mo or a silicide.", "A random 162 steps were searched again on PET-MAD alone, about three times as hard and from another seed. In rev-vdW-DF2 its top was over 0.1 eV lower (about 14% of a typical barrier) in 24, and that much higher in 11. Only 10 of the lower ones were converged saddles that lead to the products, and those were at most 0.5 eV lower.", "As a test of the program alone, VASP made r²SCAN+rVV10 single points on the same structures for 1099 steps of smaller fragments without spin. Its barriers differed from our DFT code's by a mean 0.004 eV (0.6% of their mean size), and by at most 0.03."], "outcome": "The top is a saddle that was converged on DFT's forces, with a negative curvature along its mode. DFT relaxations from its two sides gave the structures before and after it. Those could stop at 0.05 eV/Å, so either may be a shelf and no true minimum.", "top_above_the_reactants_eV": {"rev-vdW-DF2": 0.11, "r²SCAN+rVV10": 0.1, "optB88-vdW": 0.14, "RPBE": 0.18, "range": "0.08 eV, 60% of their mean size (0.04 eV without RPBE)"}, "top_above_the_free_molecule_eV": {"rev-vdW-DF2": -0.54, "r²SCAN+rVV10": -0.57, "optB88-vdW": -0.51, "RPBE": 0.52, "range": "1.09 eV, 204% of their mean size (0.06 eV without RPBE)", "signs": "differ, but only by RPBE's"}, "reaction_energy_eV": {"rev-vdW-DF2": -0.33, "r²SCAN+rVV10": -0.38, "optB88-vdW": -0.29, "RPBE": -0.29, "range": "0.09 eV, 28% of their mean size (0.09 eV without RPBE)", "signs": "agree"}, "rates": {"about": "By transition-state theory, at kT/h over the highest in free energy of the top and the two sides, with no tunnelling, diffusion or count of equivalent paths. Where two fragments meet, a constant is per site, and is to be multiplied by both coverages. The adsorbate's atoms vibrate harmonically on a rigid slab, with imaginary modes and those under 50 cm⁻¹ raised to that, which understates the entropy of what is loosely bound.", "°C": [200, 300, 400], "forward": {"rev-vdW-DF2_zero_point_change_to_the_top_eV": -0.04, "rev-vdW-DF2_prefactor_over_the_top_at_300_°C_per_s": "1.5e+12", "log10_rate_constant_per_s": {"rev-vdW-DF2": [11.4, 11.6, 11.7], "r²SCAN+rVV10": [11.5, 11.6, 11.7], "optB88-vdW": [11.1, 11.3, 11.5], "RPBE": [10.7, 11.0, 11.2], "range": [0.8, 0.6, 0.5], "range_without_RPBE": [0.4, 0.3, 0.2]}}, "backward": {"rev-vdW-DF2_zero_point_change_to_the_top_eV": -0.03, "rev-vdW-DF2_prefactor_over_the_top_at_300_°C_per_s": "6.4e+12", "log10_rate_constant_per_s": {"rev-vdW-DF2": [8.5, 9.3, 9.8], "r²SCAN+rVV10": [7.9, 8.8, 9.5], "optB88-vdW": [8.5, 9.3, 9.9], "RPBE": [8.1, 8.9, 9.6], "range": [0.6, 0.5, 0.4], "range_without_RPBE": [0.6, 0.5, 0.4]}}, "from_the_gas": {"about": "Of an ideal gas that is trapped at every collision, and then either leaves or takes this step, on 15 sites a nm².", "collisions_per_site_and_s_at_10_Pa": [8200.0, 7500.0, 6900.0], "log10_chance_per_collision": {"rev-vdW-DF2": [-0.1, -0.3, -0.7], "r²SCAN+rVV10": [0.0, -0.2, -0.6], "optB88-vdW": [-0.1, -0.4, -0.9], "RPBE": [-10.4, -9.4, -8.6], "range": [10.4, 9.2, 8.0], "range_without_RPBE": [0.1, 0.2, 0.3]}}}, "in_rev-vdW-DF2": {"apart": {"cyclo[CH(SiH3)CHCHCHCH]*": "Si to 1 Si and 1 Ti; H to 1 Ti", "H*": "H to 1 Si and 1 Ti", "cyclo[CH(SiH2)CHCHCHCH]*": "Si to 1 Si and 1 Ti; H to 1 Ti"}, "along_the_path": {"before": {"eV_against_the_top_on_the_structures_mesh": -0.04, "parting_Si1–H2_Å": 1.54, "bonded": "H to 1 Ti"}, "top": {"eV_against_the_top_on_the_structures_mesh": 0.0, "parting_Si1–H2_Å": 1.75, "bonded": "Si to 1 Si and 1 Ti; H to 1 Ti"}, "after": {"eV_against_the_top_on_the_structures_mesh": -0.01, "parting_Si1–H2_Å": 2.17, "bonded": "Si to 1 Si and 1 Ti; H to 1 Si and 1 Ti"}}, "at_the_top": {"bonds_to_the_slab_Å": {"Si1–Ti(s)": [2.81], "Si1–Si(s)": [2.84], "H2–Ti(s)": [1.84]}, "own_bonds_Å": {"Si1–H2": 1.75, "Si1–H3": 1.5, "Si1–H4": 1.5, "Si1–C5": 1.96, "C5–C7": 1.48, "C7–C9": 1.37, "C9–C11": 1.45, "C5–C13": 1.48, "C11–C13": 1.36}, "bader_charge_e": -0.33, "bader_charges_e": {"Si1": 2.08, "C5": -0.56, "C7": -0.07, "C9": -0.07, "C11": -0.04, "C13": -0.06}, "work_function_eV": {"clean": 4.68, "with_it": 4.48}, "d_band_centre_of_the_bonded_atoms_when_clean_eV": 1.13, "largest_move_of_a_slab_atom_Å": 0.12, "wavenumbers_cm-1": "46i 39 58 68 98 121 192 210 377 407 533 553 608 652 703 724 742 780 809 824 879 895 909 945 954 985 1020 1071 1103 1198 1277 1369 1434 1463 1528 2060 2074 2950 3102 3111 3123 3130", "structure_Å": "Si1 0.00 0.00 1.80; H2 -1.33 -0.59 0.83; H3 1.49 0.14 1.94; H4 -0.62 1.20 2.47; C5 -0.43 -1.37 3.13; H6 0.03 -0.91 4.02; C7 -1.91 -1.53 3.20; H8 -2.60 -0.73 3.46; C9 -2.22 -2.82 2.88; H10 -3.23 -3.24 2.83; C11 -1.00 -3.56 2.64; H12 -0.95 -4.62 2.38; C13 0.07 -2.72 2.80; H14 1.12 -2.98 2.69; Ti(s) -0.81 -0.11 -0.88; Si(s) 0.36 2.14 -0.03"}}, "notes": ["cyclo[CH(SiH3)CHCHCHCH]* is taken as it lands from the gas, with no full bond from its Si to the slab. A form with one may be much lower, and may be the one in which it lands on another face.", "In RPBE the reactant lies above the free molecule at this structure, so that method's rates here mean little."], "run_times": ["a search for a fragment's poses with the learned potential PET-MAD (86 atoms): 867 s on 16 vCPUs (AMD EPYC).", "a search for a step's saddles with the learned potential PET-MAD (86 atoms): 1,992 s on 16 vCPUs (AMD EPYC).", "rev-vdW-DF2 search for a saddle and its ends in our DFT code, with the learned potential PET-MAD choosing the steps, 2 runs (86 atoms): 146 to 793 s each on 16 vCPUs (AMD EPYC).", "rev-vdW-DF2 relaxation of a slab in our DFT code (72 atoms): 25 s on 16 vCPUs (AMD EPYC).", "rev-vdW-DF2 single point on a slab in our DFT code, with a search for lower electronic states, 3 runs (72 to 86 atoms): 14 to 272 s each on 16 vCPUs (AMD EPYC).", "r²SCAN+rVV10 single point on a slab in our DFT code, with a search for lower electronic states, 2 runs (72 to 86 atoms): 85 to 170 s each on 16 vCPUs (AMD EPYC).", "optB88-vdW single point on a slab in our DFT code, with a search for lower electronic states, 2 runs (72 to 86 atoms): 27 to 52 s each on 16 vCPUs (AMD EPYC).", "RPBE single point on a slab in our DFT code, with a search for lower electronic states, 2 runs (72 to 86 atoms): 19 to 34 s each on 16 vCPUs (AMD EPYC).", "searches for saddles and their ends with a learned potential, and not DFT (86 atoms): 30 s on one shared H100.", "rev-vdW-DF2 force constants of an adsorbate by finite differences in our DFT code, 3 runs (86 atoms): 441 to 617 s each on 16 vCPUs (AMD EPYC, Intel Xeon)."]}